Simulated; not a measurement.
{"formula": "Ca3ZnO4", "space_group": "Pmn2_1", "property": "second-order optical susceptibility", "method": {"name": "r²SCAN perturbation theory to third order, for the electrons at low frequency with the ions held", "program": "The DFT code, with our own scripts for the figures over directions", "known_error": "In our tests on 17 crystals with gaps over 1.5 eV in r²SCAN, a main entry was typically 15% from the one measured with infrared light and at worst 3 times it, in NaNO₂, and small entries were far rougher."}, "notes": ["The response has local fields but no excitons, and keeps r²SCAN's own gap, which is about 2.9 eV on its k-mesh, though a mesh can miss the band edges.", "d is half of χ⁽²⁾, in Voigt's notation with x, y and z along a, b and c. Symmetry, and Kleinman's at low frequency, gives the entries that aren't listed, and all change sign in the inverted crystal.", "A powder's d is Kurtz and Perry's root mean square over orientations, which ignores phase matching. The largest d is a size, without its sign.", "Miller's ratio is the powder's d over the cube of the mean linear susceptibility.", "r²SCAN can make the gap of an oxide of Zn far too narrow and the electrons' response too large, as in our tests it made ZnO's d₃₃ three times what Zu et al. (arXiv:2304.14532) measured.", "The remaining notes are on the crystal's structure and ground state.", "The gap in r²SCAN is typically 20 to 30% too narrow, by our tests."], "caution": "The crystal's structure or ground state is in some doubt; see the notes after the results.", "structure": {"cell": {"a": 7.629, "b": 6.614, "c": 4.788}, "sites": [["Ca", "2a", 0, 0.145, 0], ["Ca", "4b", 0.2483, 0.3285, 0.5002], ["Zn", "2a", 0, 0.8238, 0.4704], ["O", "2a", 0, 0.1318, 0.5076], ["O", "2a", 0, 0.819, 0.0384], ["O", "4b", 0.2354, 0.6782, 0.5083]], "relaxed_in": "r²SCAN", "starting_structure": "a calculated one from the Alexandria database"}, "values": {"powder_d_pm_per_V": 1.36, "largest_d_with_pump_and_harmonic_polarised_alike_pm_per_V": 3.15, "light_polarised_for_that_d": "along c", "d_pm_per_V": {"d33": 3.15, "d32": 0.08, "d31": 0.04}, "refractive_indices_for_light_polarised": {"along a": 1.835, "along b": 1.824, "along c": 1.845}, "miller_ratio_pm_per_V": 0.103}, "ground_state": {"method": "r²SCAN", "program": "dft", "energy_above_hull_meV_per_atom": 122, "magnetic_order": "none"}, "notes_on_the_results": {"notes": ["The remaining notes are on the crystal's structure and ground state.", "Another structure of this formula, one built by analogy with a form of Ca₃CdO₄, in space group Cmmm, lies 36 meV per atom below the crystal."]}, "run_times": {"this_property": ["r²SCAN DFPT Raman tensors and χ⁽²⁾ with their ground state (16 atoms, 24 k-points, 96-point k-mesh for the density and further k-points of its own for the field's response): 97 s on 16 vCPUs (Intel Xeon)."]}}